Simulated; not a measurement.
{"formula": "TiAl", "space_group": "P4/mmm", "property": "surface energy and work function", "of": {"face": "(1 0 1)", "termination": "TiAl, with TiAl at 2.31 Å beneath it as cut"}, "method": {"name": "r²SCAN on a slab", "program": "dft"}, "notes": ["The cut breaks 28.8 Ti–Al (2.85 Å), 7.2 Al–Al (2.81 Å) and 7.2 Ti–Ti (2.81 Å) bonds per nm², for the two new faces together.", "The slab is bare and stoichiometric. A learned potential (PET-OMat) chose its cut and starting positions, from which r²SCAN relaxed it."], "caution": "Some of these results are doubtful; see the notes after them.", "structure": {"cell": {"a": 2.81, "c": 4.075}, "sites": [["Ti", "1a", 0, 0, 0], ["Al", "1d", 0.5, 0.5, 0.5]], "relaxed_in": "r²SCAN", "starting_structure": "a calculated one from the Materials Project", "slab": {"atoms": 20, "thickness_A": 11.6, "surface_cell": {"a": 4.95, "b": 5.62, "gamma": 90.0}}}, "values": {"surface_energy_J_per_m2": null, "work_function_eV": null}, "ground_state": {"method": "r²SCAN", "program": "dft", "energy_above_hull_meV_per_atom": 0, "magnetic_order": "antiferromagnetic", "kind_of_order_is_decided_in_this_method": false}, "notes_on_the_results": {"notes": ["The slab, or the cell that it's set against, may not have kept the crystal's state of spins and orbitals. So its figures are unreliable, and none is given as a value.", "The remaining notes are on the crystal's structure and ground state.", "The magnetic order is undecided, since the lowest states are too close to rank with confidence. Only some starts reach its moments, and DFT often gives such a metal moments that the real one lacks, so this one's may not be real."], "on_the_method": {"known_error": "None applies, since it gives no value."}}, "run_times": {"this_property": ["The learned potential PET-OMat, first guess at the structure, which DFT may not use (4 atoms): 10 s on 4 vCPUs (AMD EPYC).", "The learned potential PET-OMat, screening and relaxations of candidate slabs, 4 runs (at most 96 atoms): from 22 s (1 face) to 73 s (12 faces) on 16 vCPUs, summing to 2.4 min.", "r²SCAN relaxation in a fixed cell, with its SCF unconverged, 2 runs (spin-polarised, cell with vacuum): 6.8 min (16 atoms, 64 k-points, 2 steps) and 13 min (20 atoms, 56 k-points, 3 steps) on 16 vCPUs.", "r²SCAN relaxation in a fixed cell (20 atoms, 56 k-points, spin-polarised, cell with vacuum, 4 steps): 8.2 min on 32 vCPUs (Intel Xeon).", "r²SCAN relaxation in a fixed cell, 4 runs (spin-polarised, cell with vacuum): from 2.2 min (12 atoms, 100 k-points, 3 steps) to 14 min (32 atoms, 35 k-points, 4 steps) on 16 vCPUs, summing to 37 min.", "r²SCAN single point, 4 runs (spin-polarised): from 63 s (8 atoms, 1,680 k-points) to 12 min (20 atoms, 110 k-points, cell with vacuum) on 16 vCPUs, summing to 19 min.", "r²SCAN single point, 3 runs (4 atoms, spin-polarised): from 85 s (2,904 k-points) to 2.8 min (3,190 k-points) on 4 vCPUs, summing to 5.7 min.", "r²SCAN single point (32 atoms, 70 k-points, spin-polarised, cell with vacuum): 11 min on 32 vCPUs (AMD EPYC).", "Together these used 31 vCPU-hours.", "These runs were for 4 cuts of its faces together."]}}